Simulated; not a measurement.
{"formula": "Y2.167In3.833WO12", "space_group": "R-3", "property": "random alloy", "of": {"alloy": "(Y1-xInx)6WO12", "x": 0.639}, "method": {"name": "r²SCAN on a special quasirandom cell of 114 atoms, at 0 K and without the entropy of mixing; the gap is HSE06's without spin–orbit coupling, self-consistent on one k-point, plus what a dense mesh adds in the end members, and with degenerate band edges averaged", "program": "The DFT code, and icet 4.0 for the arrangement"}, "notes": ["The distances are means over each shared site's 6 nearest atoms."], "caution": "Some of these results are doubtful; see the notes after them.", "structure": {"cell": {"a": 9.632, "c": 9.087}, "sites": [[{"Y": 0.361, "In": 0.639}, "18f", 0.0365, 0.2506, 0.6451], ["W", "3a", 0, 0, 0], ["O", "18f", 0.0231, 0.2205, 0.3965], ["O", "18f", 0.025, 0.1782, 0.8836]], "relaxed_in": "r²SCAN", "starting_structure": "one between the relaxed Y6WO12 and In6WO12, both begun in the structure of Y6WO12, which is a measured one from the Crystallography Open Database"}, "values": {"band_gap_eV": 4.14, "band_gap_with_spin_orbit_eV": 4.13, "gap_type": null, "bowing_at_this_x_eV": null, "end_members_gaps_in_this_structure_eV": {"Y6WO12": 4.56, "In6WO12": 3.7}, "mixing_energy_meV_per_atom": 11.7, "interaction_parameter_eV_per_shared_site": 0.16, "formation_energy_eV_per_atom": -2.538, "density_g_per_cm3": 6.88, "volume_Å3_per_atom": 12.81, "volume_above_vegards_law_percent": 0.6, "mean_nearest_neighbour_distances_Å": {"Y–O": 2.29, "In–O": 2.21}}, "ground_state": {"method": "r²SCAN", "program": "dft", "energy_above_hull_meV_per_atom": 54}, "notes_on_the_results": {"notes": ["The gap lies 0.1 eV above the line between the end members', and may be too wide by about as much, since so small a cell lacks the larger clusters that would narrow it.", "The valence top has only 30% of its weight at Γ, unlike an end member's, so the gap counts as neither direct nor indirect. It may be narrower in a larger cell.", "The bowing has no value, since a band edge is unlike the end members'. Taken as they stand, the gaps would give −0.09 eV.", "That figure is of the gap at Γ, which is 4.84 eV in Y6WO12 and 3.72 in In6WO12.", "Among measured and predicted phases the hull is of In2O3 (Ia-3), Y2WO6 (P2/c) and Y6WO12 (R-3), and lies 42 meV per atom below the end members in this structure, from which the mixing energy is taken.", "The structure is the supercell's average, in Y6WO12's symmetry, and the atoms lie up to 0.23 Å from its sites. A learned potential took the relaxation's first steps, and DFT finished it.", "The formation energy is relative to tetragonal In, hcp Y (ferromagnetic in r²SCAN, unlike the real metal; the moments lower that metal by about 40 meV per Y atom), bcc W and O₂ molecules."], "on_the_method": {"known_error": "In our tests on 35 oxides of early transition metals to which it gave over 4 eV, HSE06's gap was always wider than the measured one, mostly an edge of absorption, by 1.0 eV on average."}}, "run_times": {"this_property": ["r²SCAN single point (19 atoms, 54 k-points, spin-polarised): 3 s on one H100 GPU.", "r²SCAN single point, 2 runs (19 atoms): 7 s (3×3×3 k-mesh) and 14 s (160 k-points) on 4 vCPUs.", "r²SCAN relaxation (19 atoms, 54 k-points, 5 steps): 10 s on 16 vCPUs (AMD EPYC).", "r²SCAN single point with band energies, 2 runs (19 atoms, 54 k-points): 7 s (bands at 63 k-points) and 8 s (bands at 53 k-points) on 16 vCPUs (AMD EPYC).", "r²SCAN single point with band energies (19 atoms, 54 k-points, bands at 15 k-points): 10 s on 4 vCPUs (AMD EPYC).", "r²SCAN+SOC single point with band energies (19 atoms, 3×3×3 k-mesh, bands at 12 k-points): 10 s on 16 vCPUs (AMD EPYC).", "The learned potential PET-MAD, first guess at the structure, which DFT may not use (19 atoms): 14 s on 4 vCPUs (Intel Xeon).", "r²SCAN single point, 5 runs (19 atoms): from 11 s (48 k-points) to 18 s (54 k-points, spin-polarised) on 4 vCPUs, summing to 70 s.", "r²SCAN relaxation, 2 runs: 7 s (19 atoms, 54 k-points, 4 steps) and 79 s (114 atoms, 2×2×2 k-mesh, 7 steps) on 16 vCPUs (AMD EPYC).", "r²SCAN relaxation, 2 runs (19 atoms): 9 s (28 k-points, 2 steps) and 19 s (54 k-points, 8 steps) on 4 vCPUs (AMD EPYC).", "r²SCAN single point with band energies, 2 runs: 9 s (19 atoms, 54 k-points, bands at 62 k-points) and 54 s (114 atoms, 1 k-point, bands at 13 k-points) on 16 vCPUs (AMD EPYC).", "r²SCAN single point with band energies, 3 runs (19 atoms, bands at 6 k-points): from 6 s (6 k-points) to 8 s (54 k-points) on 4 vCPUs (AMD EPYC), summing to 21 s.", "The learned potential PET-MAD, relaxations of the shaken end members, with the choice of their supercell (114 atoms): 49 s on 4 vCPUs (Intel Xeon).", "HSE06 single point with band energies, 4 runs (19 atoms, bands at 6 k-points): from 19 s (3×3×3 k-mesh) to 40 s (6 k-points) on 16 vCPUs (AMD EPYC), summing to 2.1 min.", "icet and the learned potential PET-MAD, search for a special quasirandom structure, and its relaxation to start DFT from (114 atoms): 51 s on 4 vCPUs (Intel Xeon).", "r²SCAN+SOC single point with band energies, 2 runs: 8 s (19 atoms, 6 k-points, bands at 6 k-points) and 41 s (114 atoms, 1 k-point, bands at 1 k-point) on 16 vCPUs (AMD EPYC).", "r²SCAN+SOC single point with band energies (19 atoms, 6 k-points, bands at 6 k-points): 19 s on 4 vCPUs (AMD EPYC).", "HSE06 single point with unfolded bands (114 atoms, 1 k-point, bands at 6 k-points): 42 min on 16 vCPUs (AMD EPYC).", "Together these used 13 vCPU-hours and 3 s of an H100.", "Of these, the runs added for a random alloy's supercell (methods run: r²SCAN, a learned potential, HSE06, r²SCAN+SOC) used 13 vCPU-hours and 3 s of an H100.", "A calculation may also rest on runs that weren't added for it.", "Its runs, timed or not, include those on its pure end members."]}}